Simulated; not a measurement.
{"formula": "La5Cu4Ag", "space_group": "P4/mmm", "property": "optical response and colour of a metal", "method": {"name": "r²SCAN", "program": "dft", "known_error": "In our tests on 21 metals, its reflectance near 633 nm missed the measured one by 4 percentage points in the median, but by 19 to 28 in copper, TiN and AuAl₂, and in an earlier test by 38 in VN."}, "notes": ["The spectrum is that of independent particles, without local fields or spin–orbit coupling. The free electrons' damping isn't calculated, but taken as 0.1 eV. The transitions between bands are smeared by 0.1 eV, and their lifetimes, which would smooth peaks and dips, are left out.", "A reflectance is a flat surface's at normal incidence, and the colour is that of its mirror reflection in daylight. They and ε are means over polarisations. The film is free-standing and has that mean ε, and the sunlight is AM1.5G. The sphere is far smaller than the wavelength, and a value for a range is a mean over photon energy. The dip is the lowest clear local minimum from 390 to 750 nm, and its place is only rough.", "r²SCAN puts the filled d bands of Cu too high, so any transitions from them begin too low, in a true metal by some tenths of an eV. r²SCAN misplaces the f levels of La, so the transitions from or to them are unreliable.", "The lowest plasmon is taken as the first energy at which ε₁ rises through zero with an ε₂ under 2, or under 5 if that zero is sharp. The strongest peak of energy loss can lie far higher. Over 8 eV ε₁ often grazes zero, so the plasmon can be many eV wide, and another zero could have counted. Its energy hasn't been tested against measurement."], "structure": {"cell": {"a": 3.666, "c": 18.539}, "sites": [["La", "1a", 0, 0, 0], ["La", "2g", 0, 0, 0.1959], ["La", "2g", 0, 0, 0.3901], ["Cu", "2h", 0.5, 0.5, 0.0983], ["Cu", "2h", 0.5, 0.5, 0.2943], ["Ag", "1d", 0.5, 0.5, 0.5]], "relaxed_in": "r²SCAN", "starting_structure": "a calculated one from the Alexandria database"}, "values": {"unscreened_plasma_energy_of_free_electrons_eV": 4.86, "least_unscreened_plasma_energy_over_polarisations_eV": 4.34, "polarisation_of_plasmon_and_onset": "across c", "lowest_plasmon_eV": 10.86, "interband_onset_eV": null, "reflectance_percent": {"450 nm": 50, "550 nm": 49, "633 nm": 52, "650 nm": 53}, "permittivity_at_633_nm": {"ε1": -2.4, "ε2": 14}, "dip_in_reflectance": {"wavelength_nm": 560, "reflectance_percent": 48}, "interband_ε2": {"0.5 eV": 35, "0.75 eV": 26, "1 eV": 20, "1.25 eV": 16, "1.5 eV": 16, "2 eV": 14, "3 eV": 8.5, "5 eV": 7.1}, "plasmonic_quality_−ε1/ε2_at_633_nm": 0.17, "colour_CIELAB": {"L*": 77, "a*": -2, "b*": -1, "C*": 2}, "sunlight_absorbed_by_an_opaque_piece_percent": 41, "daylight_through_a_10_nm_film_percent": 30, "width_of_hyperbolic_range_eV": 0.0, "absorption_of_a_small_sphere_in_water_um2_per_um3": {"400 to 700 nm": 23, "700 to 1350 nm": 7.7}, "mean_interband_ε2_from_800_to_2500_nm": 21}, "ground_state": {"method": "r²SCAN", "program": "dft", "energy_above_hull_meV_per_atom": 44, "magnetic_order": "none"}, "notes_on_the_results": {"notes": ["The free electrons' plasma energy is 4.86 eV (5.1 across c and 4.3 along c). The plasmon is given for light polarised across c, where the crystal conducts best. That polarisation's ε₁ first rises through zero at 3.80 eV, but with an ε₂ of 7.4 that is too damped to count as a plasmon. The lowest zero that is sharp, or has little loss, is the plasmon at 10.86 eV.", "Up to 8 eV, the mean ε₂ of the transitions between bands has local peaks of 9.4 at 4.4 eV and 8.3 at 5.6 eV. For light polarised across c, the ε₂ of the transitions between bands is already over 1 at 0.3 eV, the lowest energy that is looked at, so no onset is given. A clear window, in which it stays under 1 just above the plasmon, is looked for only where the plasmon lies under 5 eV.", "The absorption of a small sphere of it in water has no strong, clear peak between 0.5 and 5 eV, but rises to 73 μm² per μm³ by 5 eV. The sphere's plasmon needs ε₁ near −3.5 and a small ε₂.", "From 3.61 eV to 3.80 eV, ε₁ is negative for one polarisation and positive for another, and that is the widest of several such stretches. But to count as hyperbolic it has to be larger in size than ε₂ in both, and no such range is 0.05 eV wide. Within that stretch it comes nearest at 3.69 eV, where ε is −0.25 + 7.4i across c and 0.23 + 7.5i along c."]}, "run_times": {"this_property": ["r²SCAN single point with independent-particle optics (10 atoms, 288 k-points, 209 bands, k·p interpolation between the k-points): 4.1 min on 4 vCPUs (AMD EPYC)."]}}